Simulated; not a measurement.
{"property": "capture of carriers at a defect's level", "host": "SiGe, ordered as zinc blende (the real alloy is random)", "formula": "SiGe", "space_group": "F-43m", "defect": "Ag on a site of Si", "symbol": "Ag_Si", "level": "(+1/0)", "series": ["Capture at the levels of Ag_Si in SiGe, ordered as zinc blende (the real alloy is random)", "Capture at the (+1/0) level of Ag_Si in SiGe, ordered as zinc blende (the real alloy is random), alone and with a neighbouring defect", "Capture at the (+1/0) level of defects on a site of Si in SiGe, ordered as zinc blende (the real alloy is random)", "Capture at the (+1/0) level of Ag on a group-IV site, in several hosts"], "method": "Every value is calculated by DFT, and not measured, in our plane-wave PAW DFT code. Each is under its method's name: the screened hybrid HSE06; DD-r²SCAN, which is r²SCAN with a share of 1/ε∞ = 0.081 of unscreened exact exchange; the middle-range hybrid HISS; or plain r²SCAN, whose gap is too narrow. The cell has 216 sites, on r²SCAN's lattice, with a shifted 2×2×2 k-mesh and smooth cutoffs centred on 360 eV (HSE06 and HISS) and 420 eV (DD-r²SCAN and r²SCAN). The defect's runs and the band edges take large frozen cores for Ge. Each charge's start came from a search of many sites, shapes and spins in r²SCAN and HSE06. HSE06 relaxed those starts. To find two states that a downhill path joins, one charge's structure is then given the other charge and relaxed. Each method relaxed both states at those spins, and followed each along the line through the minima, with closed shells kept unpolarised. Lower electronic states were searched for at both minima's structures, and not at the other points. The points take a looser SCF tolerance than the default, which moved a test's energy by under 0.2 meV. Where the carrier leaves its orbital on the defect, the difference of the two curves is extended as a straight line. Levels have Kumagai and Oba's correction (Phys. Rev. B 89, 195205), and count from that method's own band edges. Cross-sections follow Alkauskas, Yan and Van de Walle (Phys. Rev. B 90, 075202), on each method's anharmonic curves. All take HSE06's electron–phonon coupling with the bands within 26 meV of the edge, uncorrected for the cell's charge, and a point charge's Sommerfeld factor at HSE06's harmonic mean mass. That analysis is by our own code. There is no spin–orbit coupling, dispersion term, vibrational entropy or narrowing of the gap by vibrations.", "lab_check": {"result": "This kind missed most of the marks that were set before it was compared with measurements. Only its levels passed. The figures are HSE06's, mostly for Si, Ge and GaN, and no gate oxide or silicon nitride was checked.", "levels": "Passed in HSE06 and DD-r²SCAN, and missed in the other two. 55 of 57 were found, and missed by 0.13 eV on average (10% of the gap), and by up to 0.67. DD-r²SCAN's missed by 0.13, HISS's by 0.18 and r²SCAN's by 0.28. Differences within a host missed by 0.14 eV, which is 90% of their mean size, though those over 0.2 eV had the right sign in 93% of pairs. The only three in oxides (Ga₂O₃ and ZnO) were all about 0.4 eV too shallow (34 to 71% of their depth). HSE06's gaps of GaN and AlN are 8% too narrow, and the other hybrids' 5 to 16% too wide. Oxides' gaps may be further off.", "relaxation_energies": "Missed. 20 were too large by 0.17 eV on average (53% of the measured mean), as an offset and not a factor, and the other hybrids' were larger still. In GaN about 0.07 eV of that comes from how the measured ones are defined. Changes within a host were good to 28%, and those over 0.1 eV had the right sign in 96% of pairs. Ten phonon energies were 37% too low, largely as they leave out the ions beyond the cell.", "light": "Missed. All 16 energies were too low, by 0.45 eV on average (17%; DD-r²SCAN's missed by 12% and HISS's by 11%) and by up to 1.3 in ZnO, though changes over 0.2 eV within a host all had the right sign. Ten widths in GaN were within 11% on average, but their order was unreliable.", "cross_sections": "Missed badly. 30 of 44 got a value. The 16 that release under three times their relaxation energy were off by a median factor of 10, and by up to 10⁵. The other 14 were off by a median factor of about 6,000, and by up to 10¹⁰ or more, nearly all too low, as were all 7 at attractive centres.", "barriers": "Missed. The cross-sections' own had a value for only 11, which missed by 0.02 eV on average, or as much as their size. Of the 16 classical barriers on the curves, 8 were under 0.1 eV, and the rest were 0.12 to 2.3 eV. So a high barrier or a small cross-section here doesn't show that the real capture is slow."}, "known_error": "A random sample, of 69 levels of 25 defects, was repeated in HSE06 in a cell about twice as large, at one k-point. In gaps over 2 eV the levels moved by 0.3% of the gap on average, the relaxation energies by 1.5% of their mean and the barriers by 5% of theirs. In narrower gaps those were 1.3%, 7% and 27%, the last mostly in a few cases. Cross-sections typically moved under twofold, but at worst by over 10⁵ (in Ge). By the later, fuller set of those repeats, about one in nine distances between the minima, and one in seven Huang–Rhys factors, moved by 10% or more. Searching 26 crossings in all coordinates changed their barriers by about 20% of their mean, and lowered 5 by over 0.1 eV. In a small cell, VASP's HSE06 repeated 172 sums of the two relaxation energies to 0.3% of their mean in the wider gaps, and to 0.5% in the narrower. In one more it ended in another electronic state, and was 55% higher. A barrier that rests on an extended curve is rough. Searching 47 defects again, with three times the random moves, found a state that was over 0.1 eV lower at 5 of their 154 stable charges (3%), all in oxides.", "definitions": "Q is the mass-weighted distance along the straight line from the higher charge's minimum (x = 0) to the lower's (x = 1). A charge's relaxation energy is its energy at the other's structure above its own minimum. Its phonon energy is from the cell's curvature along Q about that minimum, and its Huang–Rhys factor counts the phonons in its relaxation. A barrier on the curves is the least classical energy at which the two states meet, with the carrier at its band's edge. Tunnelling or a crossing off the line can make a real activation energy far lower, and a repulsive centre's field adds to it. Marcus's is (released − λ)²/4λ, for the mean relaxation energy λ, where the two are within twofold. A capture is inverted if it releases more than the final charge's relaxation energy. Light's energies are vertical ones, between the level and that band's edge. They're given where they lie in the gap and both charges keep the carrier on the defect, and don't show that it glows. A width is at half height, for a Gaussian. It takes one vibration along the line for all those in the cell, and so is narrower than they would give wherever soft and stiff ones both take part. A cross-section is for direct capture by many phonons alone, into one final structure, and is the coefficient over √(3kT/m), with the density-of-states mass. It leaves out capture through excited or hydrogen-like states, other vibrations, Auger capture and light, so a real one can be far larger. The carrier is taken to be in its band, though many oxides trap holes by themselves. A host's atom between the sites, with an empty site beside it, has sometimes just swung aside by about 1 Å, with its bonds whole. A small v is a vacancy.", "notes_with_values_in_HSE06_unless_they_name_another_method": ["Some of these results are doubtful; see the notes after them."], "band_gap_eV": {"HSE06": 1.09, "DD-r²SCAN": 1.1, "HISS": 1.35, "r²SCAN": 0.77}, "level_above_valence_band_eV": {"HSE06": 0.18, "DD-r²SCAN": 0.16, "HISS": 0.25, "r²SCAN": 0.05}, "distance_between_the_minima_u½Å": {"HSE06": 1.55, "DD-r²SCAN": 1.24, "HISS": 1.73, "r²SCAN": 2.3}, "longest_move_of_an_atom_Å": {"HSE06": 0.07, "DD-r²SCAN": 0.05, "HISS": 0.08, "r²SCAN": 0.11}, "states": [{"charge": 1, "net_spin_μB": 2, "structure_in_HSE06": "One Ag lies on a 4-fold site of Si, with 4 Ge at 2.53 to 2.56 Å.", "relaxation_energy_eV": {"HSE06": 0.05, "DD-r²SCAN": 0.04, "HISS": 0.07, "r²SCAN": 0.06}, "phonon_energy_meV": {"HSE06": 14, "DD-r²SCAN": 15, "HISS": 15, "r²SCAN": 11}, "Huang_Rhys_factor": {"HSE06": 3.7, "DD-r²SCAN": 2.5, "HISS": 4.9, "r²SCAN": 4.9}}, {"charge": 0, "net_spin_μB": 1, "structure_in_HSE06": "One Ag lies on a 4-fold site of Si, with 4 Ge at 2.52 to 2.55 Å.", "relaxation_energy_eV": {"HSE06": 0.05, "DD-r²SCAN": 0.04, "HISS": 0.07, "r²SCAN": 0.05}, "phonon_energy_meV": {"HSE06": 13, "DD-r²SCAN": 14, "HISS": 14, "r²SCAN": 12}, "Huang_Rhys_factor": {"HSE06": 3.8, "DD-r²SCAN": 2.6, "HISS": 4.9, "r²SCAN": 3.9}}], "electron_capture": {"reaction": "Ag_Si(+1) + e⁻ → Ag_Si(0)", "centre": "attractive", "energy_released_eV": {"HSE06": 0.91, "DD-r²SCAN": 0.94, "HISS": 1.1, "r²SCAN": 0.72}, "barrier_rests_on_an_extended_curve_in": "HSE06, DD-r²SCAN and HISS", "barrier_on_the_curves_eV": {"HSE06": "over 2.5", "DD-r²SCAN": "over 2.5", "HISS": "over 2.5", "r²SCAN": "not found, as the level stops moving"}, "Marcus's_barrier_eV": {"HSE06": "over 2.5", "DD-r²SCAN": "over 2.5", "HISS": "over 2.5", "r²SCAN": 2.25}, "emitted_light_eV": {"HSE06": 0.86, "DD-r²SCAN": 0.9, "HISS": 1.03, "r²SCAN": 0.68}, "its_width_at_0_K_eV": {"HSE06": 0.06, "DD-r²SCAN": 0.05, "HISS": 0.07, "r²SCAN": 0.03}, "absorbed_light_that_frees_the_carrier_eV": {"HSE06": 0.96, "DD-r²SCAN": 0.98, "HISS": 1.17}, "doubts_on_the_cross_section": "In HSE06 the capture releases over three times its relaxation energy, where one vibration gives far too little, and other routes usually take over. An attractive centre often captures much faster through its hydrogen-like states.", "direct_multiphonon_cross_section_at_300_K_cm²": {"HSE06": "under 1e-24", "DD-r²SCAN": "under 1e-24", "HISS": "under 1e-24"}, "in_HSE06": {"coupling_eV_per_u½Å": 0.0038, "coupling_taken_at": "Ag_Si(0)", "Sommerfeld_factor_at_300_K": 6.7}}, "hole_capture": {"reaction": "Ag_Si(0) + h⁺ → Ag_Si(+1)", "centre": "neutral", "energy_released_eV": {"HSE06": 0.18, "DD-r²SCAN": 0.16, "HISS": 0.25, "r²SCAN": 0.05}, "barrier_rests_on_an_extended_curve_in": "HSE06, DD-r²SCAN and HISS", "barrier_on_the_curves_eV": {"HSE06": 0.08, "DD-r²SCAN": "0.1 to 0.3, by where the extension begins", "HISS": 0.12, "r²SCAN": 0.0}, "Marcus's_barrier_eV": {"HSE06": 0.08, "DD-r²SCAN": 0.1, "HISS": 0.12, "r²SCAN": 0.0}, "emitted_light_eV": {"HSE06": 0.13, "DD-r²SCAN": 0.12, "HISS": 0.18}, "its_width_at_0_K_eV": {"HSE06": 0.06, "DD-r²SCAN": 0.05, "HISS": 0.07}, "absorbed_light_that_frees_the_carrier_eV": {"HSE06": 0.23, "DD-r²SCAN": 0.19, "HISS": 0.32, "r²SCAN": 0.09}, "no_cross_section": "No usable electron–phonon coupling was obtained."}, "agreement_between_methods": {"the_level_lies": {"in the gap's lower half": "HSE06, DD-r²SCAN, HISS and r²SCAN"}, "the_lower_barrier_on_the_curves_is": {"the hole's": "HSE06 and HISS"}, "the_electron's_capture_is": {"inverted": "HSE06, DD-r²SCAN, HISS and r²SCAN"}, "the_hole's_capture_is": {"inverted": "HSE06, DD-r²SCAN and HISS", "not inverted": "r²SCAN"}, "range_of_λ_among_the_hybrids_as_percent_of_its_mean": 62}, "atoms_in_HSE06": {"orbital_that_takes_the_carrier": "By Löwdin's projections at x = 0.5 and one k-point, which can make like atoms differ, it has 35% on Ge4 (mostly p), 10% on Ge2 (mostly p) and 6% on Ag1 (mostly d), and 11% on the half of the atoms that is furthest from the defect.", "bonds_and_near_distances_that_change_most_Å_from_+1_to_0": ["Ge3–Ag1 2.564 → 2.519", "Ge4–Si2 2.408 → 2.378", "Si1–Ge5 2.431 → 2.402", "Si1–Ge3 2.408 → 2.380", "Ge6–Si2 2.431 → 2.404", "Ge4–Ag1 2.564 → 2.545"], "columns": "atom | place at x = 0, in Å from the defect's middle | move to x = 1, in Å | moments at x = 0 and 1, in μB", "nearest_atoms": ["Ag1 | 0.00 0.00 0.00 | 0.01 0.01 -0.05 | 0.31 0.15", "Ge1 | 1.48 -1.48 1.43 | -0.03 0.03 -0.02 | 0.27 0.20", "Ge2 | -1.48 1.48 1.43 | 0.03 -0.03 -0.01 | 0.27 0.20", "Ge3 | -1.44 -1.44 -1.56 | -0.01 -0.01 0.07 | 0.13 0.20", "Ge4 | 1.44 1.44 -1.56 | 0.04 0.04 0.04 | 0.13 -0.25", "Si1 | -2.75 -2.75 -0.02 | -0.04 -0.04 -0.02 | 0.01 -0.01", "Si2 | 2.75 2.75 -0.02 | 0.04 0.04 -0.02 | 0.01 -0.02", "Ge5 | -4.15 -4.15 -1.44 | -0.03 -0.03 0.01 | 0.01 0.01", "Ge6 | 4.15 4.15 -1.44 | 0.03 0.03 0.00 | 0.01 -0.03"]}, "curves_in_HSE06": {"columns": "x | Q in u½Å | the cell's energy in eV above its own minimum, of Ag_Si(+1) | of Ag_Si(0). Brackets mark a point that the curve leaves out, as one charge's electrons are changing their state there or before it, and a dash one that wasn't obtained.", "points": ["-6.59 | -10.23 | 2.581 | –", "-4.79 | -7.43 | 1.389 | –", "-3.14 | -4.88 | 0.602 | (0.859)", "-1.59 | -2.47 | 0.153 | 0.331", "0.00 | 0.00 | 0.000 | 0.048", "0.25 | 0.39 | 0.004 | 0.027", "0.50 | 0.78 | 0.014 | 0.012", "0.75 | 1.16 | 0.030 | 0.003", "1.00 | 1.55 | 0.052 | 0.000", "2.71 | 4.20 | (0.270) | 0.131", "4.70 | 7.30 | (0.977) | 0.609", "6.47 | 10.04 | – | 1.455", "8.06 | 12.51 | – | 2.603"]}, "host_crystal": {"primitive_cell_Å": ["2.7734 -2.7734 0.0000", "-2.7734 0.0000 -2.7734", "2.7734 2.7734 0.0000"], "supercell_matrix": [[3, 6, 3], [3, 0, 3], [3, 0, -3]], "nearest_image_Å": 16.6, "means_over_directions_in_HSE06": {"optical_permittivity": 12.37, "static_permittivity": 12.4}, "masses_of_one_band_and_valley_in_HSE06": {"electron": {"density_of_states": 0.33, "harmonic_mean": 0.26}, "hole": {"density_of_states": 0.46, "harmonic_mean": 0.16}}}, "notes_on_the_results": {"notes_with_values_in_HSE06_unless_they_name_another_method": ["Ag_Si(+1) has parallel spins that are shared among several atoms, which a hybrid's single determinant may favour too much.", "In the search for starts Ag_Si(+1) had another spin within 0.1 eV, so its spin is undecided.", "The search's lowest Ag_Si(0) in HSE06 had three unpaired electrons. A distorted one with a single unpaired electron was chosen by hand instead, as the likelier real state.", "In r²SCAN the level stops moving along the line before it reaches the conduction band. An excited state, which an extended curve may follow, or other motions could still take it there, so this doesn't show that electrons are captured slowly."]}, "run_times": ["HSE06 relaxation and search for lower electronic states in our DFT code, 3 runs (216 atoms): 89 to 104 s each on one H100.", "HSE06 in our DFT code: both charges' relaxations, the points of both curves, and the searches for lower electronic states (216 atoms): 578 s on one H100.", "HSE06 relaxation of the perfect supercell, and band edges in the primitive cell, in our DFT code (216 atoms): 20 s on one H200.", "HSE06 electron–phonon couplings with the band edges in our DFT code (216 atoms): 255 s on one H100.", "DD-r²SCAN in our DFT code: both charges' relaxations, the points of both curves, and the searches for lower electronic states (216 atoms): 905 s on one H100.", "DD-r²SCAN relaxation of the perfect supercell, and band edges in the primitive cell, in our DFT code (216 atoms): 20 s on one H100.", "HISS in our DFT code: both charges' relaxations, the points of both curves, and the searches for lower electronic states (216 atoms): 675 s on one H100.", "HISS relaxation of the perfect supercell, and band edges in the primitive cell, in our DFT code (216 atoms): 24 s on one H200.", "r²SCAN in our DFT code: both charges' relaxations, the points of both curves, and the searches for lower electronic states (216 atoms): 6,209 s on 32 vCPUs (Intel Xeon).", "r²SCAN relaxation of the perfect supercell, and band edges in the primitive cell, in our DFT code (216 atoms): 84 s on 32 vCPUs (Intel Xeon)."]}